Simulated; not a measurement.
{"formula": "LiBF4", "space_group": "P3_121", "property": "band gap", "method": {"name": "HSE06, without phonons or spin–orbit coupling, but for the values that name the coupling", "program": "dft"}, "structure": {"cell": {"a": 4.815, "c": 10.917}, "sites": [["Li", "3a", 0.4557, 0, "1/3"], ["B", "3b", 0.45, 0, "5/6"], ["F", "6c", 0.0889, 0.6628, 0.2657], ["F", "6c", 0.1529, 0.7418, 0.7983]], "relaxed_in": "r²SCAN", "starting_structure": "a measured one from the Crystallography Open Database"}, "values": {"band_gap_eV": 10.85, "gap_type": "indirect, but nearly direct", "valence_top_at": "M", "conduction_bottom_at": "Γ", "least_direct_gap_eV": 10.88, "least_direct_gap_at": "Γ", "band_gap_with_spin_orbit_eV": 10.84}, "ground_state": {"method": "r²SCAN", "program": "dft", "energy_above_hull_meV_per_atom": 5, "band_gap_eV": 9.42, "magnetic_order": "none"}, "notes_on_the_results": {"notes": ["The gap with spin–orbit coupling is HSE06's, less the 0.01 eV that the coupling takes from the gap in r²SCAN on this structure.", "The remaining notes are on the crystal's structure and ground state.", "The crystal lies 5 meV per atom above another structure of this formula, one from our own calculations in space group Cmcm."], "on_the_method": {"known_error": "In our tests on 19 halides to which it gave over 6 eV, HSE06 was 2 eV narrower than the measured gap on average."}}, "run_times": {"this_property": ["HSE06 single point with band energies (18 atoms, 36 k-points, bands at 3 k-points): 29 s on 16 vCPUs (AMD EPYC).", "r²SCAN+SOC single point with band energies (18 atoms, 75 k-points, with a search for the band edges over many further k-points): 26 s on 16 vCPUs (AMD EPYC).", "Together these used 15 vCPU-minutes.", "Of these, the runs added for a study of the band edges with spin–orbit coupling (methods run: r²SCAN+SOC) used 6.9 vCPU-minutes.", "A calculation may also rest on runs that weren't added for it."]}}